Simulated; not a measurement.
{"formula": "LaYRhCu", "space_group": "Amm2", "property": "plasma frequency and Fermi velocity", "method": {"name": "r²SCAN", "program": "The DFT code and BoltzTraP2 26.3.1", "known_error": "In our tests on 28 metals, its plasma frequencies missed the measured ones by 13% in the median and were mostly too high, most of all in the magnets Fe and FeSn, at 1.7 and 2.6 times the measured."}, "notes": ["BoltzTraP2 interpolated the bands from 369 irreducible k-points. The sums over the Fermi surface are at 300 K, without spin–orbit coupling. The plasma frequency is Drude's, unscreened. All electrons are taken to have one mean free path λ, which isn't calculated. Correlations that make electrons heavier are left out."], "values": {"plasma_frequency_eV": 3.75, "rms_fermi_velocity_1e5_m_per_s": 3.92, "resistivity_times_mean_free_path_1e-16_ohm_m2": 14.7, "lowest_plasma_frequency_eV": 2.96, "highest_plasma_frequency_eV": 4.16, "resistivity_times_mean_free_path_along_best_axis_1e-16_ohm_m2": 12.3, "resistivity_times_mean_free_path_along_worst_axis_1e-16_ohm_m2": 22.5}, "structure": {"cell": {"a": 4.328, "b": 3.919, "c": 10.768}, "sites": [["La", "2a", 0, 0, 0], ["Y", "2b", 0.5, 0, 0.2727], ["Rh", "2b", 0.5, 0, 0.5596], ["Cu", "2a", 0, 0, 0.7133]], "relaxed_in": "r²SCAN", "starting_structure": "a calculated one from the Alexandria database"}, "ground_state": {"method": "r²SCAN", "program": "dft", "energy_above_hull_meV_per_atom": 28, "magnetic_order": "none"}, "notes_on_the_results": {"notes": ["The plasma frequency is 4.16 eV along a, 4.02 along b and 2.96 along c, with a root mean square of 3.75. On their own k-mesh, these sums have 0.80 states per eV and atom at the Fermi level.", "The resistivity times λ is 12.3 × 10⁻¹⁶ Ω m² along a, 12.8 along b and 22.5 along c, with a harmonic mean of 14.7."]}, "run_times": {"this_property": ["r²SCAN single point with band energies, 3 runs (4 atoms, 480 k-points): from 17 s (bands at 150 k-points) to 23 s (bands at 320 k-points) on 4 vCPUs (AMD EPYC), summing to 62 s.", "BoltzTraP2, band interpolation and Boltzmann transport, 2 runs (4 atoms, 3 bands): 4 s (150 irreducible k-points) and 4 s (369 irreducible k-points) on 4 vCPUs (AMD EPYC).", "Together these used 4.7 vCPU-minutes."]}}